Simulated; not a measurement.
{"title": "AsH₂C(CH₃)₃(g) → AsHC(CH₃)₃* + H*, at two bonded surface atoms (bare Si and bare Si) on otherwise H-covered Si(110)", "sort": "dissociative adsorption", "process": "epitaxy on Si from the vapour, or its doping, pretreatment or contamination", "equation": "AsH₂C(CH₃)₃(g) → AsHC(CH₃)₃* + H*", "surface": "H-covered Si(110): unreconstructed. Each dangling bond bears H, except at the reacting site. The site is two bonded surface atoms (Si and Si), which are bare. What it costs to uncover a site isn't counted. In the equation, * marks a group on the surface.", "molecules": ["tert-butylarsine"], "series": [{"series": "dissociative adsorption, as the reaction changes (crystal: Si; face: (110); cover of the other sites: H; at two bonded surface atoms (bare Si and bare Si))", "what_changes": "the reaction", "here": "AsH₂C(CH₃)₃(g) → AsHC(CH₃)₃* + H*"}, {"series": "dissociative adsorption, as the face changes (reaction: AsH₂C(CH₃)₃(g) → AsHC(CH₃)₃* + H*; crystal: Si; cover of the other sites: H)", "what_changes": "the face", "here": "(110), at two bonded surface atoms (bare Si and bare Si)"}, {"series": "dissociative adsorption, as the crystal changes (reaction: AsH₂C(CH₃)₃(g) → AsHC(CH₃)₃* + H*; face: (110); cover of the other sites: H; site: two bonded surface atoms)", "what_changes": "the crystal", "here": "Si, at two bonded surface atoms (bare Si and bare Si)"}, {"series": "dissociative adsorption, as the site changes (reaction: AsH₂C(CH₃)₃(g) → AsHC(CH₃)₃* + H*; crystal: Si; face: (110); cover of the other sites: H)", "what_changes": "the site", "here": "at two bonded surface atoms (bare Si and bare Si)"}], "method": {"slab": "The slab has 5 atomic layers, and was built at the bulk's r²SCAN+rVV10 lattice constants. Its lowest layer is held, as is the underside's ending of H. The top's reconstruction and cover were chosen, and weren't tested against others. For this record DFT relaxed all but the 24 held atoms of the slab's 82 (Si₆₀H₂₂), in a periodic cell of 11.53 by 10.87 Å at 90° (1.25 nm²) that is 27.5 Å high.", "dft": "Plane-wave PAW DFT in our DFT code, with a cutoff of 510 eV (around which the plane waves fade out), a 2×2 mesh of k-points shifted from Γ by 0.5 and 0.5 of a step, Gaussian smearing of 0.02 eV and a dipole correction. Each gas is one molecule in a box, at the same cutoff. Structures were converged on r²SCAN+rVV10's own forces, to 0.03 eV/Å unless a doubt says otherwise, by our optimiser, in which a learned potential only chooses the next point. Each energy is then a single point with a search for lower electronic states, magnetic ones included. The values in HSE06-D3(BJ), rev-vdW-DF2 and RPBE are such single points on r²SCAN+rVV10's structures, and not those methods' own minima or saddles. RPBE has no dispersion term, so can put a state that dispersion binds, as it does a large adsorbed molecule, far too high.", "search": "Paths were searched with the potential PET-MAD (PET-MAD-S 1.6, learned from r²SCAN without spin), with D3(BJ) added. From 2 choices of reacting atoms it relaxed 112 poses with the bonds half made, tried to climb from 16 of them to saddles, and drove the bonds from 10 other starts, and found 18 paths, repeats included. 4 of the lowest paths were then tried in DFT. The record gives one that runs downhill from the gas if there is one, and otherwise the lowest, preferring those without side reactions. Each saddle has a negative curvature in DFT, and was followed down on both sides. A lower path, or another reaction altogether, may exist. Any barrier between the gas and the path's start wasn't searched for in DFT.", "clusters": "A value “on a cluster” is the slab's in HSE06-D3(BJ), plus the named method's less HSE06-D3(BJ)'s on C4H23AsSi6, which is cut from each structure around the reacting atoms, with H on its 10 cut bonds. A gas is its own cluster. Those runs are our DFT code's, all-electron and scalar-relativistic, with the functionals in x2c-TZVPPall with added diffuse functions, and with no counterpoise correction. CCSD(T) is on restricted Hartree–Fock orbitals, with a frozen core and frozen natural orbitals, in x2c-TZVPPall, and MP2 adds the step to x2c-QZVPPall with diffuse functions, without extrapolating. Whatever the cluster leaves out, such as most of a molecule's binding by dispersion, stays the hybrid's. As a test of the cut, the change from r²SCAN+rVV10 to HSE06-D3(BJ) in the barrier differs by 0.02 eV between cluster and slab, or 4% of that value.", "zero_point_terms": "They are harmonic, from the vibrations of 12 atoms at and around the reacting bonds, with all the others held. Each is for r²SCAN+rVV10's own states, and needn't suit a method whose value is between others. None is given for a value whose free molecule isn't wholly among those atoms.", "warnings": "The optimiser's points go through the program's interface for dynamics, which can warn of a trajectory's energy whenever the search jumps to an unrelated structure. A real change of electronic state at a given structure shows against its single point, and is then listed as a doubt."}, "known_errors": ["This sort of step missed our check against measurements. Against 3 measured activation energies of hydrides' and HCl's sticking on Si(001) and Ge(001), with zero-point terms added and the lowest of our mechanisms for each, r²SCAN+rVV10 was off by 0.33 eV on average (98% of their mean size), and too low in each. On the same structures the error was 0.26 eV (77%) in HSE06-D3(BJ), 0.21 eV (62%) in rev-vdW-DF2, 0.19 eV (57%) in RPBE. An apparent activation energy of sticking is only a rough measure of the saddle's energy from the gas.", "In 94 random steps of this kind, a second search with two to four times the tries found a path more than 0.1 eV lower, or one with no barrier, in 6, where barriers averaged 1.0 eV. Six slower ones hadn't ended, and neither search can find a mechanism that wasn't among its routes.", "On our structures, mostly of non-metals, VASP's single points repeated 133 of r²SCAN+rVV10's barriers to 0.008 eV on average (1% of their mean size), and 159 reaction energies to 0.012 eV (1%). A finer k-mesh moved such values by under 0.01 eV on average (under 1%), and by 0.17 eV at most.", "Energies are electronic ones, extrapolated to no smearing, with no zero-point, thermal or entropy terms and no spin–orbit coupling. They hold for this slab and coverage, and the slab's size wasn't varied for this case."], "reacting_bonds": {"site_and_mechanism": "AsHC(CH₃)₃ goes to a surface Si atom and H to the other", "bonds_to_form": ["As83–Si5", "H97–Si2"], "bonds_to_break": ["As83–H97"]}, "outcome": "One saddle was found on the path.", "values": [{"quantity": "barrier", "definition": "The energy of the saddle less that of the adsorbed complex. The path itself starts 0.16 eV above the latter, and no barrier between those two was calculated.", "eV": {"r²SCAN+rVV10": 0.53, "CCSD(T) on a cluster": 0.73, "HSE06-D3(BJ)": 0.64, "rev-vdW-DF2": 0.49, "RPBE": 0.42, "ωB97M-V on a cluster": 0.87}, "agreement": "The slab's 3 methods with dispersion span 0.15 eV, or 28% of r²SCAN+rVV10's value.", "zero_point_term_to_add_eV": {"r²SCAN+rVV10": -0.09}}, {"quantity": "saddle's energy from the gas", "definition": "The energy of the saddle less that of the reactants apart. It's negative where the saddle lies below the gas's level.", "eV": {"r²SCAN+rVV10": -0.72, "CCSD(T) on a cluster": -0.56, "HSE06-D3(BJ)": -0.85, "rev-vdW-DF2": -0.58, "RPBE": 0.18, "ωB97M-V on a cluster": -0.47}, "agreement": "The slab's 3 methods with dispersion agree on the sign, and span 0.27 eV, or 38% of r²SCAN+rVV10's value. RPBE, without dispersion, has the opposite sign to r²SCAN+rVV10."}, {"quantity": "reverse barrier", "definition": "The energy of the saddle less that of the path's end.", "eV": {"r²SCAN+rVV10": 1.61, "CCSD(T) on a cluster": 1.82, "HSE06-D3(BJ)": 1.58, "rev-vdW-DF2": 1.53, "RPBE": 1.52, "ωB97M-V on a cluster": 1.87}, "agreement": "The slab's 3 methods with dispersion span 0.08 eV, or 5% of r²SCAN+rVV10's value.", "zero_point_term_to_add_eV": {"r²SCAN+rVV10": -0.07}}, {"quantity": "adsorption energy", "definition": "The energy of the adsorbed complex less that of the reactants apart. It's negative where the gas binds. In that state Si5–As83 formed already, though none of the step's bonds has parted. Only places near the reacting sites were searched.", "eV": {"r²SCAN+rVV10": -1.25, "CCSD(T) on a cluster": -1.28, "HSE06-D3(BJ)": -1.49, "rev-vdW-DF2": -1.08, "RPBE": -0.25, "ωB97M-V on a cluster": -1.34}, "agreement": "The slab's 3 methods with dispersion agree on the sign, and span 0.41 eV, or 33% of r²SCAN+rVV10's value. RPBE, without dispersion, has the same sign as r²SCAN+rVV10."}, {"quantity": "reaction energy", "definition": "The energy of the path's end less that of the reactants apart. It's negative where the step releases energy. The product is the minimum in which this path ends, and may not be the lowest.", "eV": {"r²SCAN+rVV10": -2.33, "CCSD(T) on a cluster": -2.37, "HSE06-D3(BJ)": -2.43, "rev-vdW-DF2": -2.12, "RPBE": -1.34, "ωB97M-V on a cluster": -2.34}, "agreement": "The slab's 3 methods with dispersion agree on the sign, and span 0.31 eV, or 13% of r²SCAN+rVV10's value. RPBE, without dispersion, has the same sign as r²SCAN+rVV10."}, {"quantity": "reaction energy to the lowest product found", "definition": "The same equation's energy, to the lowest product of a separate search over sites and conformers, which a learned potential proposed and DFT relaxed. No path to that product was calculated. This case's series take this value. Its route or site, before it relaxed: AsHC(CH₃)₃ goes to a surface Si atom and H to the other. In it Si2 is bonded to H97, Si14, Si5 and Si4; Si5 is bonded to Si2, Si3, Si17 and As83; As83 is bonded to H98, C84 and Si5; H97 is bonded to Si2.", "eV": {"r²SCAN+rVV10": -2.71, "HSE06-D3(BJ)": -2.85, "rev-vdW-DF2": -2.48, "RPBE": -1.64}, "agreement": "The slab's 3 methods with dispersion agree on the sign, and span 0.37 eV, or 14% of r²SCAN+rVV10's value. RPBE, without dispersion, has the same sign as r²SCAN+rVV10."}], "rate_constants": {"about": "log₁₀ of rates in s⁻¹ over one saddle at one site, by harmonic transition-state theory. Each takes its method's energies, and r²SCAN+rVV10's quantum vibrations of the atoms that the zero-point terms cover, with those under 50 cm⁻¹ raised to that. The spread is that of the methods with dispersion. It isn't the whole error, since tunnelling, other paths, anharmonic motion and the other atoms' entropy are left out. None is given where a barrier is too low for the theory, or from a molecule that the method binds by under 3kT. They haven't been checked against measurements, and aren't rates of growth or etching.", "tables": [{"of": "From the adsorbed complex over the saddle. The molecule can desorb instead, so this doesn't rank gases by how readily they react.", "rates": [{"celsius": 400, "log10_per_second": {"r²SCAN+rVV10": 9.6, "CCSD(T) on a cluster": 8.1, "HSE06-D3(BJ)": 8.8, "rev-vdW-DF2": 9.9, "RPBE": 10.4, "ωB97M-V on a cluster": 7.1}, "spread_in_decades": 2.8}, {"celsius": 600, "log10_per_second": {"r²SCAN+rVV10": 10.4, "CCSD(T) on a cluster": 9.3, "HSE06-D3(BJ)": 9.8, "rev-vdW-DF2": 10.6, "RPBE": null, "ωB97M-V on a cluster": 8.5}, "spread_in_decades": 2.1}, {"celsius": 800, "log10_per_second": {"r²SCAN+rVV10": 10.9, "CCSD(T) on a cluster": 10.0, "HSE06-D3(BJ)": 10.4, "rev-vdW-DF2": 11.1, "RPBE": null, "ωB97M-V on a cluster": 9.4}, "spread_in_decades": 1.7}, {"celsius": 1000, "log10_per_second": {"r²SCAN+rVV10": 11.3, "CCSD(T) on a cluster": 10.5, "HSE06-D3(BJ)": 10.9, "rev-vdW-DF2": 11.5, "RPBE": null, "ωB97M-V on a cluster": 10.0}, "spread_in_decades": 1.5}]}, {"of": "Backwards from the path's end over the saddle.", "rates": [{"celsius": 400, "log10_per_second": {"r²SCAN+rVV10": 1.4, "CCSD(T) on a cluster": -0.1, "HSE06-D3(BJ)": 1.6, "rev-vdW-DF2": 2.0, "RPBE": 2.1, "ωB97M-V on a cluster": -0.6}, "spread_in_decades": 2.6}, {"celsius": 600, "log10_per_second": {"r²SCAN+rVV10": 4.1, "CCSD(T) on a cluster": 2.9, "HSE06-D3(BJ)": 4.3, "rev-vdW-DF2": 4.5, "RPBE": 4.6, "ωB97M-V on a cluster": 2.6}, "spread_in_decades": 1.9}, {"celsius": 800, "log10_per_second": {"r²SCAN+rVV10": 5.8, "CCSD(T) on a cluster": 4.8, "HSE06-D3(BJ)": 5.9, "rev-vdW-DF2": 6.2, "RPBE": 6.2, "ωB97M-V on a cluster": 4.6}, "spread_in_decades": 1.6}, {"celsius": 1000, "log10_per_second": {"r²SCAN+rVV10": 7.0, "CCSD(T) on a cluster": 6.1, "HSE06-D3(BJ)": 7.1, "rev-vdW-DF2": 7.3, "RPBE": 7.3, "ωB97M-V on a cluster": 5.9}, "spread_in_decades": 1.4}]}]}, "notes": ["HSE06-D3(BJ)'s values, and those on a cluster that build on them, are less sure, since the program warned of the saddle (dispersion reference change)."], "states": {"about": "All of these are r²SCAN+rVV10's, unless a key names another method. An atom's number is its place in the cell, and a bonded neighbour is any atom within about 1.3 times the sum of the covalent radii, which at a saddle can be a mere contact. Energies count from the surface before the step, with any arriving gas far away. An imaginary wavenumber is from DFT's curvature along a direction that the optimiser's model gave, so its size is a lower limit. Stiff vibrations are the harmonic ones above 1300 cm⁻¹, of the atoms around the reacting bonds alone. Bader's charges are left out where their basins were doubtful, and on a slab with covalent bonds between like atoms, where their signs can mislead. Löwdin's are on another scale, and are too positive by the electrons that their orbitals miss, as their mean shows. A slab's gap and edges are those of the whole thin slab at its k-points, surface states and underside included, so they aren't the material's own. Those points omit Γ, so they can overstate even the slab's gap, and serve only to compare states. Where a molecule has no bound empty level, its LUMO is a state of its box. The dipole is the whole cell's, and is positive where its positive end is on top.", "in_order": [{"state": "the surface before the step", "is": "a minimum", "stiff_vibrations_per_cm": [2136, 2160], "bonded_neighbours_Å": {"Si2": "Si5 2.28, Si4 2.37, Si14 2.41", "Si5": "Si2 2.28, Si17 2.32, Si3 2.34"}, "loewdin_charges_e": {"Si2": -0.14, "Si5": 0.22, "mean of all atoms": 0.04}, "gap_eV": {"r²SCAN+rVV10": 1.0, "HSE06-D3(BJ)": 1.41}, "band_edges_from_the_vacuum_eV": {"r²SCAN+rVV10": {"highest_filled": -5.14, "lowest_empty": -4.15}, "HSE06-D3(BJ)": {"highest_filled": -5.35, "lowest_empty": -3.94}}, "dipole_e_Å": -0.07}, {"state": "the arriving gas", "is": "a molecule of AsC₄H₁₁", "lengths_Å": {"As83–H97": 1.52}, "stiff_vibrations_per_cm": [2159, 2173], "bonded_neighbours_Å": {"As83": "H98 1.52, H97 1.52, C84 2.01", "H97": "As83 1.52"}, "loewdin_charges_e": {"As83": 0.2, "H97": 0.0, "mean of all atoms": 0.03}, "homo_lumo_gap_eV": {"r²SCAN+rVV10": 5.76, "HSE06-D3(BJ)": 5.99}}, {"state": "the adsorbed complex", "is": "a minimum off the path, the lowest that was found with the gas whole, which may lie at another site", "energy_eV": -1.25, "lengths_Å": {"As83–H97": 1.5, "As83–Si5": 2.44, "As83–Si3": 3.52}, "stiff_vibrations_per_cm": [2107, 2133, 2228, 2253], "bonded_neighbours_Å": {"Si3": "H74 1.50, Si15 2.34, Si6 2.35, Si5 2.36", "Si5": "Si2 2.35, Si3 2.36, Si17 2.37, As83 2.44", "As83": "H97 1.50, H98 1.50, C84 1.99, Si5 2.44", "H97": "As83 1.50"}, "loewdin_charges_e": {"Si3": 0.12, "Si5": 0.12, "As83": 0.53, "H97": 0.04, "mean of all atoms": 0.04}, "gap_eV": {"r²SCAN+rVV10": 1.7, "HSE06-D3(BJ)": 2.12}, "dipole_e_Å": 0.71}, {"state": "the path's start", "is": "a minimum", "energy_eV": -1.08, "lengths_Å": {"As83–Si5": 2.5, "H97–Si2": 3.28, "As83–H97": 1.5}}, {"state": "the saddle", "is": "a saddle", "energy_eV": -0.72, "lengths_Å": {"As83–Si5": 2.42, "H97–Si2": 2.07, "As83–H97": 1.66}, "angles_deg": {"H97–As83–Si5": 81, "As83–H97–Si2": 113}, "imaginary_wavenumber_per_cm": 696, "stiff_vibrations_per_cm": [1430, 2112, 2128, 2237], "bonded_neighbours_Å": {"Si2": "Si5 2.36, Si14 2.36, Si4 2.36", "Si5": "Si17 2.33, Si3 2.35, Si2 2.36, As83 2.42", "As83": "H98 1.50, H97 1.66, C84 2.04, Si5 2.42", "H97": "As83 1.66"}, "loewdin_charges_e": {"Si2": -0.19, "Si5": 0.1, "As83": 0.35, "H97": 0.05, "mean of all atoms": 0.04}, "gap_eV": {"r²SCAN+rVV10": 1.76, "HSE06-D3(BJ)": 2.14}, "dipole_e_Å": 0.59}, {"state": "the path's end", "is": "a minimum", "energy_eV": -2.33, "lengths_Å": {"As83–Si5": 2.4, "H97–Si2": 1.5, "As83–H97": 3.22}, "stiff_vibrations_per_cm": [2141, 2145, 2149, 2167], "bonded_neighbours_Å": {"Si2": "H97 1.50, Si14 2.33, Si4 2.35, Si5 2.36", "Si5": "Si3 2.35, Si2 2.36, Si17 2.40, As83 2.40", "As83": "H98 1.52, C84 2.02, Si5 2.40", "H97": "Si2 1.50"}, "loewdin_charges_e": {"Si2": 0.14, "Si5": 0.06, "As83": 0.14, "H97": -0.05, "mean of all atoms": 0.04}, "gap_eV": {"r²SCAN+rVV10": 2.05, "HSE06-D3(BJ)": 2.48}, "dipole_e_Å": 0.2}]}, "structures": {"about": "Positions in Å of the reacting groups and the atoms that hold them, with the vacuum along +z. The slab is periodic in its plane, so two bonded atoms may be printed a cell apart. The minima and saddles are r²SCAN+rVV10's.", "the path's start": "Si2 3.79 1.10 15.16; Si3 7.68 1.36 14.85; Si4 2.01 2.64 14.86; Si5 5.63 2.51 14.71; Si14 3.85 0.05 13.04; Si17 5.75 4.11 12.99; As83 5.48 3.30 17.08; C84 6.25 4.43 18.57; C85 5.81 5.87 18.40; H86 6.23 6.47 19.21; H87 6.16 6.30 17.46; H88 4.72 5.97 18.44; C89 5.67 3.84 19.85; H90 6.03 4.43 20.70; H91 4.58 3.88 19.87; H92 5.98 2.81 20.01; C93 7.76 4.28 18.55; H94 8.19 4.82 19.39; H95 8.07 3.24 18.63; H96 8.20 4.69 17.63; H97 5.66 1.95 17.72; H98 4.01 3.47 17.35", "the saddle": "Si2 3.83 1.18 15.07; Si3 7.69 1.36 14.85; Si4 1.99 2.65 14.85; Si5 5.69 2.59 14.73; Si14 3.84 0.01 13.02; Si17 5.76 4.13 12.98; As83 5.28 3.09 17.06; C84 6.22 4.01 18.62; C85 5.86 5.49 18.58; H86 6.37 6.00 19.41; H87 6.19 5.97 17.66; H88 4.79 5.65 18.69; C89 5.66 3.35 19.87; H90 6.11 3.82 20.75; H91 4.58 3.46 19.95; H92 5.90 2.28 19.91; C93 7.71 3.78 18.48; H94 8.23 4.21 19.35; H95 7.96 2.72 18.43; H96 8.11 4.26 17.59; H97 4.54 1.61 16.97; H98 4.00 3.88 17.04", "the path's end": "Si2 3.84 1.33 14.84; Si3 7.68 1.36 14.90; Si4 1.93 2.69 14.86; Si5 5.76 2.69 15.02; Si14 3.84 -0.02 12.93; Si17 5.76 4.08 13.07; As83 5.33 2.88 17.38; C84 6.26 4.24 18.55; C85 5.82 5.67 18.31; H86 6.33 6.34 19.01; H87 6.06 6.01 17.30; H88 4.74 5.78 18.46; C89 5.83 3.80 19.95; H90 6.28 4.46 20.70; H91 4.75 3.85 20.08; H92 6.15 2.78 20.17; C93 7.77 4.07 18.40; H94 8.28 4.65 19.18; H95 8.07 3.03 18.50; H96 8.11 4.43 17.43; H97 3.78 0.41 16.02; H98 4.03 3.66 17.23"}, "run_times": ["relaxations with the learned potential PET-MAD and D3(BJ) (82 atoms): 29 s on 8 vCPUs (AMD EPYC).", "search for the step's paths with the learned potential PET-MAD and D3(BJ) (98 atoms): 4,503 s on 16 vCPUs (AMD EPYC).", "r²SCAN+rVV10 relaxation in our DFT code, with the learned potential PET-MAD choosing the steps, 7 runs (82 to 98 atoms): 39 to 112 s each on 16 vCPUs (AMD EPYC, Intel Xeon).", "r²SCAN+rVV10 single point in our DFT code, with a search for lower electronic states, 10 runs (82 to 98 atoms): 55 to 203 s each on 16 vCPUs (AMD EPYC, Intel Xeon).", "r²SCAN+rVV10 relaxation of a molecule in our DFT code, with the learned potential PET-MAD choosing the steps (16 atoms): 36 s on 8 vCPUs (AMD EPYC).", "r²SCAN+rVV10 single point of a molecule in our DFT code, with a search for lower electronic states (16 atoms): 24 s on 8 vCPUs (AMD EPYC).", "r²SCAN+rVV10 search for saddles and their ends in our DFT code, with the learned potential PET-MAD choosing the steps (98 atoms): 701 s on 16 vCPUs (AMD EPYC).", "rev-vdW-DF2 single point of a molecule in our DFT code, with a search for lower electronic states (16 atoms): 18 s on 8 vCPUs (AMD EPYC).", "RPBE single point of a molecule in our DFT code, with a search for lower electronic states (16 atoms): 15 s on 8 vCPUs (AMD EPYC).", "HSE06-D3(BJ) single point of a molecule in our DFT code, with a search for lower electronic states (16 atoms): 27 s on 8 vCPUs (AMD EPYC).", "rev-vdW-DF2 single point in our DFT code, with a search for lower electronic states, 2 runs (82 to 98 atoms): 45 to 117 s each on 16 vCPUs (AMD EPYC, Intel Xeon).", "RPBE single point in our DFT code, with a search for lower electronic states, 2 runs (82 to 98 atoms): 38 to 53 s each on 16 vCPUs (AMD EPYC, Intel Xeon).", "HSE06-D3(BJ) single point in our DFT code, with a search for lower electronic states (82 atoms): 13 s on one H200.", "rev-vdW-DF2 single points on 3 structures in our DFT code, with a search for lower electronic states (98 atoms): 195 s on 16 vCPUs (AMD EPYC).", "RPBE single points on 3 structures in our DFT code, with a search for lower electronic states (98 atoms): 133 s on 16 vCPUs (AMD EPYC).", "HSE06-D3(BJ) single points on 3 structures in our DFT code, with a search for lower electronic states (98 atoms): 53 s on one H200.", "r²SCAN+rVV10 force constants by finite differences in our DFT code, 4 runs (82 to 98 atoms): 237 to 761 s each on 16 vCPUs (AMD EPYC).", "r²SCAN+rVV10 force constants by finite differences in our DFT code (16 atoms): 74 s on 8 vCPUs (AMD EPYC).", "search for the lowest product with the learned potential PET-MAD and D3(BJ) (98 atoms): 299 s on 16 vCPUs (Intel Xeon).", "HSE06-D3(BJ) single point in our DFT code, with a search for lower electronic states (98 atoms): 796 s on 16 vCPUs (Intel Xeon).", "ωB97M-V single point in our DFT code, with a search for lower electronic states (98 atoms): 3,398 s on 16 vCPUs (Intel Xeon).", "single points of a molecule or a capped cluster in HSE06-D3(BJ), ωB97M-V, r²SCAN+rVV10, in a triple-zeta basis, in our DFT code, 5 runs (16 to 34 atoms): 10 to 77 s each on 8 vCPUs (AMD EPYC).", "CCSD(T) of a molecule or a capped cluster in a triple-zeta basis, with MP2 in a quadruple-zeta one, in our DFT code (18 atoms): 57 s on 16 vCPUs (AMD EPYC).", "CCSD(T) of a molecule or a capped cluster in a triple-zeta basis, with MP2 in a quadruple-zeta one, in our DFT code (16 atoms): 109 s on 8 vCPUs (AMD EPYC).", "CCSD(T) of a molecule or a capped cluster in a triple-zeta basis, with MP2 in a quadruple-zeta one, in our DFT code, 3 runs (34 atoms): 341 to 407 s each on 32 vCPUs (AMD EPYC)."]}